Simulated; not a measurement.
{"formula": "AgRuSbO6", "space_group": "C2/c", "property": "magnetic moments under pressure", "method": {"name": "r²SCAN, from cells of slightly less and more volume with the shape and atoms relaxed, at 0 K", "program": "dft", "known_error": "In our tests of r²SCAN on three strongly magnetic metals, the net moment's fall with pressure was within 12% of the measured one in two of them, but three times too small in YFe₂, and in 29 crystals whose d ln m/d ln V was 1 or more, another meta-GGA found no magnetic order in half, and typically differed by a factor of two in the rest."}, "notes": ["The values leave out spin–orbit coupling.", "The remaining notes are on the crystal's structure and ground state.", "Without a U, r²SCAN can turn an insulating oxide or halide with moments into a metal.", "The magnetic orders were compared without spin–orbit coupling, which is strong on Ru, and can change which is lowest.", "r²SCAN can give a metal moments that are too large, or that the real one lacks, and can choose the wrong order."], "caution": "The crystal's structure or ground state is in some doubt; see the notes after the results.", "structure": {"cell": {"a": 5.331, "b": 8.862, "c": 9.552, "beta": 96.31}, "sites": [["Ag", "4a", 0, 0, 0], ["Ru", "4e", 0, 0.33, 0.25], ["Sb", "4e", 0, 0.665, 0.25], ["O", "8f", 0.1058, 0.4912, 0.1383], ["O", "8f", 0.1629, 0.1802, 0.1366], ["O", "8f", 0.1711, 0.1855, 0.6368]], "relaxed_in": "r²SCAN", "starting_structure": "a calculated one from the Alexandria database"}, "values": {"log_moment_slope_with_log_volume": 0.2, "hydrostatic_bulk_modulus_GPa": 82.5}, "ground_state": {"method": "r²SCAN", "program": "dft", "energy_above_hull_meV_per_atom": 50, "magnetic_order": "ferrimagnetic", "kind_of_order_is_decided_in_this_method": false}, "notes_on_the_results": {"notes": ["With 2% less and more volume (steps of 0.02 in ln V), and the shape and atoms relaxed, in the same magnetic order, the pressure changes by +1.80 and −1.51 GPa, which is a bulk modulus of 82.5 GPa. Each 1% of volume changes a by 0.21%, b by 0.05% and c by 0.81%, and the angles too.", "The integral of the spin density's size, which is 0.35 μB per atom, changes by −0.53% when squeezed and by +0.28% when stretched, so d ln m/d ln V is 0.20. The net moment changes by −0.001 and 0.000 μB per formula unit.", "The remaining notes are on the crystal's structure and ground state.", "The crystal's relaxation began in space group P-31c with 18 atoms in the primitive cell, and didn't keep that symmetry.", "The magnetic order is undecided, since the lowest states are too close to rank with confidence."]}, "run_times": {"this_property": ["r²SCAN relaxation in a fixed cell, 9 runs (18 atoms, 432 k-points, spin-polarised): from 37 s (1 step) to 96 s (3 steps) on 16 vCPUs (AMD EPYC), summing to 11 min."]}}